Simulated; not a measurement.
{"formula": "Zr4RuCu3", "space_group": "P4/mmm", "property": "optical response and colour of a metal", "method": {"name": "r²SCAN", "program": "dft", "known_error": "In our tests on 21 metals, its reflectance near 633 nm missed the measured one by 4 percentage points in the median, but by 19 to 28 in copper, TiN and AuAl₂, and in an earlier test by 38 in VN."}, "notes": ["The spectrum is that of independent particles, without local fields or spin–orbit coupling. The free electrons' damping isn't calculated, but taken as 0.1 eV. The transitions between bands are smeared by 0.1 eV, and their lifetimes, which would smooth peaks and dips, are left out.", "A reflectance is a flat surface's at normal incidence, and the colour is that of its mirror reflection in daylight. They and ε are means over polarisations. The film is free-standing and has that mean ε, and the sunlight is AM1.5G. The sphere is far smaller than the wavelength, and a value for a range is a mean over photon energy.", "r²SCAN puts the filled d bands of Cu too high, so any transitions from them begin too low, in a true metal by some tenths of an eV.", "The lowest plasmon is taken as the first energy at which ε₁ rises through zero with an ε₂ under 2, or under 5 if that zero is sharp. The strongest peak of energy loss can lie far higher. Over 8 eV ε₁ often grazes zero, so the plasmon can be many eV wide, and another zero could have counted. Its energy hasn't been tested against measurement."], "structure": {"cell": {"a": 4.598, "c": 6.538}, "sites": [["Zr", "4i", 0, 0.5, 0.2496], ["Ru", "1a", 0, 0, 0], ["Cu", "1b", 0, 0, 0.5], ["Cu", "1c", 0.5, 0.5, 0], ["Cu", "1d", 0.5, 0.5, 0.5]], "relaxed_in": "r²SCAN", "starting_structure": "a calculated one from the Alexandria database"}, "values": {"unscreened_plasma_energy_of_free_electrons_eV": 3.93, "least_unscreened_plasma_energy_over_polarisations_eV": 3.87, "polarisation_of_plasmon_and_onset": "none, as they are those of the mean ε", "lowest_plasmon_eV": 13.49, "interband_onset_eV": null, "reflectance_percent": {"450 nm": 43, "550 nm": 51, "633 nm": 59, "650 nm": 61}, "permittivity_at_633_nm": {"ε1": -6.3, "ε2": 15}, "interband_ε2": {"0.5 eV": 97, "0.75 eV": 46, "1 eV": 32, "1.25 eV": 30, "1.5 eV": 28, "2 eV": 15, "3 eV": 11, "5 eV": 12}, "plasmonic_quality_−ε1/ε2_at_633_nm": 0.41, "colour_CIELAB": {"L*": 77, "a*": 3, "b*": 9, "C*": 9}, "sunlight_absorbed_by_an_opaque_piece_percent": 40, "daylight_through_a_10_nm_film_percent": 32, "width_of_hyperbolic_range_eV": 0.0, "absorption_of_a_small_sphere_in_water_um2_per_um3": {"400 to 700 nm": 20, "700 to 1350 nm": 5.0}, "mean_interband_ε2_from_800_to_2500_nm": 40}, "ground_state": {"method": "r²SCAN", "program": "dft", "energy_above_hull_meV_per_atom": 56, "magnetic_order": "none"}, "notes_on_the_results": {"notes": ["The free electrons' plasma energy is 3.93 eV (3.9 across c and 4.1 along c). The mean ε₁ first rises through zero at 2.55 eV, but with an ε₂ of 11 that is too damped to count as a plasmon. The lowest zero that is sharp, or has little loss, is the plasmon at 13.49 eV.", "Up to 8 eV, the mean ε₂ of the transitions between bands has a local peak of 14 at 4.0 eV. It is already over 1 at 0.3 eV, the lowest energy that is looked at, so no onset is given. A clear window, in which it stays under 1 just above the plasmon, is looked for only where the plasmon lies under 5 eV.", "Between 0.5 and 5 eV, a small sphere of it in water absorbs with its most prominent peak at 3.09 eV, where its cross-section for each volume is 26 μm² per μm³ and ε is 1.4 + 9.3i for the polarisation that absorbs most. By 5 eV that cross-section has risen further, to 46. The sphere's plasmon needs ε₁ near −3.5 and a small ε₂.", "From 4.37 eV to 4.67 eV, ε₁ is negative for one polarisation and positive for another, and that is the widest of several such stretches. But to count as hyperbolic it has to be larger in size than ε₂ in both, and no such range is 0.05 eV wide. Within that stretch it comes nearest at 4.56 eV, where ε is −0.65 + 13i across c and 0.38 + 12i along c."]}, "run_times": {"this_property": ["r²SCAN single point with independent-particle optics (8 atoms, 490 k-points, 245-point k-mesh for the optics, 129 bands, k·p interpolation between the k-points): 74 s on 4 vCPUs (AMD EPYC)."]}}